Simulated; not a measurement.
{"formula": "TlBiVI6", "space_group": "P312", "property": "altermagnetism and spin splitting", "method": {"name": "r²SCAN+U+rVV10 (U = 1 eV on V)", "program": "dft", "known_error": "Its classing of a given order agreed with a second analysis for all 137 antiferromagnets in our tests, so it is as sure as the calculated order and structure."}, "notes": ["These values belong to the calculated collinear order, which may well not be the real one, and another order would have others.", "The values leave out spin–orbit coupling.", "The remaining notes are on the crystal's structure and ground state.", "In our tests on five chlorides and bromides, the gap in r²SCAN with a U was up to 1.5 eV too narrow.", "With spin–orbit coupling a gap in r²SCAN+U+rVV10 is usually too narrow, so it needn't be nearer the real one than the gap without.", "r²SCAN+U+rVV10 can choose the wrong magnetic order, or give one to a crystal that really has none."], "caution": "The crystal's structure or ground state is in some doubt; see the notes after the results.", "structure": {"cell": {"a": 7.641, "c": 7.368}, "sites": [["Tl", "1a", 0, 0, 0], ["Bi", "1d", "1/3", "2/3", 0.5], ["V", "1f", "2/3", "1/3", 0.5], ["I", "6l", 0.3758, 0.0208, 0.2675]], "relaxed_in": "r²SCAN+U+rVV10 (U = 1 eV on V)", "starting_structure": "a calculated one from the Alexandria database"}, "values": {"is_altermagnet": false, "largest_spin_moment_within_a_sphere_μB": 2.69}, "ground_state": {"method": "r²SCAN+U+rVV10", "program": "dft", "energy_above_hull_meV_per_atom": 45, "magnetic_order": "antiferromagnetic"}, "notes_on_the_results": {"notes": ["In the calculated order, spins are opposed in all of the V–V pairs at 7.37 Å and in 2/3 at 7.64 Å. The real crystal's pattern can be another.", "It isn't an altermagnet, since a translation takes one spin's atoms to the other's, which makes the two spins' bands the same at every k-point. None of the orders that were searched is one.", "The remaining notes are on the crystal's structure and ground state.", "The spins lie 7.4 Å or more apart and hardly couple, so they would be paramagnetic at all but the lowest temperatures.", "The ground state's band edges weren't searched for again with spin–orbit coupling, so its gap with that may be too wide."]}}